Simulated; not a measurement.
{"formula": "LiAgGeO3", "space_group": "Pnma", "property": "band gap", "method": {"name": "HSE06, without phonons or spin–orbit coupling, but for the values that name the coupling", "program": "dft", "known_error": "In our tests on 80 compounds of Cu or Ag, HSE06 missed the measured gap by 0.35 eV on average, and was usually too narrow."}, "notes": ["HSE06's band edges were sought on its k-mesh, at points where the ground state's bands lie at or near their edges, and where its own levels pointed to a narrower gap. So a place that symmetry doesn't fix is usually taken from those bands, and is only rough.", "Coordinates of k are in the reciprocal axes of the conventional cell."], "structure": {"cell": {"a": 10.582, "b": 2.892, "c": 8.5}, "sites": [["Li", "4c", 0.2194, 0.25, 0.1758], ["Ag", "4c", 0.1155, 0.25, 0.4818], ["Ge", "4c", 0.0413, 0.25, 0.8505], ["O", "4c", 0.0484, 0.25, 0.2457], ["O", "4c", 0.1748, 0.25, 0.7201], ["O", "4c", 0.4007, 0.25, 0.4858]], "relaxed_in": "r²SCAN", "starting_structure": "a calculated one from the Open Quantum Materials Database"}, "values": {"band_gap_eV": 2.5, "gap_type": "indirect", "valence_top_at": "near k = (0.16, 0.47, 0)", "conduction_bottom_at": "Γ", "least_direct_gap_eV": 3.25, "least_direct_gap_at": "Γ", "band_gap_with_spin_orbit_eV": 2.49}, "ground_state": {"method": "r²SCAN", "program": "dft", "energy_above_hull_meV_per_atom": 61, "band_gap_eV": 1.55, "magnetic_order": "none"}, "notes_on_the_results": {"notes": ["The gap with spin–orbit coupling is HSE06's, less the 0.01 eV that the coupling takes from the gap in r²SCAN on this structure."]}, "run_times": {"this_property": ["HSE06 single point with band energies (24 atoms, 48 k-points, bands at 3 k-points): 38 s on 16 vCPUs (Intel Xeon).", "r²SCAN+SOC single point with band energies (24 atoms, 40 k-points, with a search for the band edges over many further k-points): 22 s on 16 vCPUs (Intel Xeon).", "Together these used 16 vCPU-minutes.", "Of these, the runs added for a study of the band edges with spin–orbit coupling (methods run: r²SCAN+SOC) used 5.9 vCPU-minutes.", "A calculation may also rest on runs that weren't added for it."]}}